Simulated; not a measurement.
{"formula": "Cd2Zn2TeSe3", "space_group": "C2", "property": "Seebeck coefficient against doping and temperature", "of": {"carriers": "holes"}, "method": {"name": "Boltzmann equation at a constant relaxation time, on HSE06's bands with spin–orbit coupling, as our own script fitted them to its levels and r²SCAN's", "program": "The DFT code and BoltzTraP2 26.3.1"}, "notes": ["BoltzTraP2 interpolated the bands from 256 k-points that symmetry leaves distinct, and misses further points near the edges by about 1 meV.", "Each mass is that of one parabolic band with as many holes and the same conductivity or Seebeck coefficient.", "The values without an axis are for grains of all orientations side by side. In so low a symmetry the axes are the conductivity's principal ones, which are found anew at each doping and temperature.", "While one sign of carrier conducts, the coefficient depends on how the relaxation time changes with energy, and not on its length. The second set of values has scattering in proportion to the density of states, which in doped crystals missed measurements by more, nearly always falling short, and sometimes had the wrong sign.", "The highest power factor is sought among the dopings of 10¹⁷ to 10²¹ per cm³ that give the coefficient the carriers' own sign, and leave the Fermi level within 0.5 eV of the gap.", "Doping only moves the Fermi level in the static crystal's bands, which is crude at 10²¹ per cm³. Phonon drag and polarons are left out, and whether the crystal can be so doped or so heated isn't calculated.", "The remaining notes are on the crystal's structure and ground state.", "The gap in r²SCAN+rVV10 is typically 20 to 30% too narrow, by our tests.", "With spin–orbit coupling a gap in r²SCAN+rVV10 is usually too narrow, so it needn't be nearer the real one than the gap without."], "caution": "Some of these results are doubtful; see the notes after them.", "values": {"net_doping_per_cm3": [1e+18, 1e+19, 1e+20, 1e+21], "seebeck_coefficient_microvolt_per_K": {"300 K": [457, 271, 123, 39], "600 K": [582, 386, 204, 78], "900 K": [650, 452, 262, 111]}, "seebeck_coefficient_with_scattering_by_density_of_states_microvolt_per_K": {"300 K": [348, 170, 68, 12], "600 K": [484, 291, 129, 28], "900 K": [558, 362, 180, 47]}, "seebeck_coefficient_by_axis_microvolt_per_K": {"best conducting": {"300 K": [430, 246, 113, 37], "600 K": [564, 369, 194, 74], "900 K": [637, 440, 253, 107]}, "second": {"300 K": [474, 284, 125, 39], "600 K": [587, 390, 206, 77], "900 K": [652, 454, 263, 110]}, "third": {"300 K": [501, 308, 137, 42], "600 K": [604, 407, 218, 83], "900 K": [665, 468, 275, 117]}}, "conductivity_over_relaxation_time_1e18_per_ohm_m_s": {"300 K": [0.047, 0.46, 4.0, 32], "600 K": [0.04, 0.4, 3.8, 31], "900 K": [0.036, 0.36, 3.5, 30]}, "conductivity_over_relaxation_time_by_axis_1e18_per_ohm_m_s": {"best conducting": {"300 K": [0.072, 0.66, 4.9, 34], "600 K": [0.05, 0.5, 4.5, 33], "900 K": [0.043, 0.42, 4.0, 32]}, "second": {"300 K": [0.042, 0.42, 4.0, 32], "600 K": [0.039, 0.39, 3.8, 31], "900 K": [0.036, 0.36, 3.5, 29]}, "third": {"300 K": [0.028, 0.29, 3.2, 29], "600 K": [0.031, 0.31, 3.1, 29], "900 K": [0.03, 0.3, 3.0, 28]}}, "undoped_seebeck_coefficient_microvolt_per_K": {"900 K": -636}, "undoped_seebeck_coefficient_with_scattering_by_density_of_states_microvolt_per_K": {"900 K": -912}, "undoped_seebeck_coefficient_by_axis_microvolt_per_K": {"best conducting": {"900 K": -592}, "second": {"900 K": -637}, "third": {"900 K": -683}}, "undoped_conductivity_over_relaxation_time_1e18_per_ohm_m_s": {"900 K": 0.00017}, "undoped_conductivity_over_relaxation_time_by_axis_1e18_per_ohm_m_s": {"best conducting": {"900 K": 0.00017}, "second": {"900 K": 0.00017}, "third": {"900 K": 0.00016}}, "undoped_carriers_of_each_sign_per_cm3": {"900 K": 740000000000000.0}, "fermi_level_below_the_valence_band_top_eV": {"300 K": [-0.06, 0.0, 0.09, 0.32], "600 K": [-0.2, -0.08, 0.06, 0.3], "900 K": [-0.37, -0.19, 0.0, 0.28]}, "conductivity_mass_in_electron_masses": {"300 K": [0.59, 0.62, 0.7, 0.88], "600 K": [0.7, 0.71, 0.74, 0.91], "900 K": [0.78, 0.78, 0.8, 0.95]}, "seebeck_mass_in_electron_masses": {"300 K": [0.75, 0.8, 1.0, 1.3], "600 K": [0.99, 1.0, 1.1, 1.3], "900 K": [1.1, 1.1, 1.2, 1.4]}, "highest_power_factor_over_relaxation_time_1e10_W_per_m_K2_s": {"300 K": 6.2, "600 K": 19, "900 K": 37}, "doping_at_that_power_factor_per_cm3": {"300 K": 1e+20, "600 K": 5e+20, "900 K": 8e+20}, "seebeck_coefficient_at_that_power_factor_microvolt_per_K": {"300 K": 109, "600 K": 110, "900 K": 123}, "gap_of_these_bands_eV": 1.63}, "structure": {"cell": {"a": 13.194, "b": 6.001, "c": 6.009, "beta": 116.52}, "sites": [["Cd", "4c", 0.1294, 0, 0.869], ["Zn", "4c", 0.1299, 0.5229, 0.3917], ["Te", "2a", 0, 0.2897, 0], ["Se", "2b", 0, 0.7364, 0.5], ["Se", "4c", 0.2499, 0.2645, 0.7224]], "relaxed_in": "r²SCAN+rVV10", "starting_structure": "a calculated one from the Open Quantum Materials Database"}, "ground_state": {"method": "r²SCAN+rVV10", "program": "dft", "energy_above_hull_meV_per_atom": 25, "magnetic_order": "none"}, "notes_on_the_results": {"notes": ["The bands are r²SCAN's, corrected by a fit to HSE06's own levels at 37 k-points. Near the edges the fit misses a point that is left out of it by about 1 meV, on average.", "The bands have a gap of 1.63 eV, against a gap of 1.17 eV in r²SCAN with spin–orbit coupling.", "Within 0.3 eV of their top, the valence bands have maxima at Γ (one valley) and at Γ (one valley, 0.05 eV lower).", "The undoped values hang on the gap, and the coefficient above all on the assumption that electrons and holes have the same relaxation time. At 900 K they hold only for a perfect crystal, since a real one's defects can outnumber so few carriers. At 900 K the coefficient can be tens of μV/K off, since the sums count no state over 18 kT from the Fermi level. At 300 and 600 K the gap is too wide for the sums to give them."], "on_the_method": {"known_error": "In our only tests with gaps over 1 eV in r²SCAN, on three oxides and TiCoSb, whose gaps reach 2.2 eV, it fell short of all 14 measured coefficients, typically by a third."}}, "run_times": {"this_property": ["r²SCAN single point, 2 runs (8 atoms): 15 s (200 k-points) and 21 s (48 k-points) on 4 vCPUs.", "r²SCAN single point with band energies, 2 runs (8 atoms, 48 k-points): 29 s (bands at 5 k-points) and 48 s (bands at 106 k-points) on 4 vCPUs (Intel Xeon).", "r²SCAN+SOC single point with band energies, 6 runs (8 atoms, 48 k-points): from 12 s (bands at 7 k-points) to 37 s (bands at 69 k-points) on 16 vCPUs (AMD EPYC), summing to 3.0 min.", "Gaussian-process model of a hybrid's correction to the bands, 3 runs: 1 to 3 s each on 4 vCPUs (AMD EPYC), summing to 6 s.", "HSE06+SOC single point with band energies, 2 runs (8 atoms, 16 k-points, light settings): 3.7 min (bands at 12 k-points) and 4.9 min (bands at 18 k-points) on 16 vCPUs.", "BoltzTraP2, band interpolation and Boltzmann transport (8 atoms, 8 bands, 256 irreducible k-points): 20 s on 4 vCPUs (AMD EPYC).", "BoltzTraP2, band interpolation and search for valleys (8 atoms, 8 bands, 256 irreducible k-points): 18 s on 4 vCPUs (AMD EPYC).", "Together these used 3.3 vCPU-hours."]}}